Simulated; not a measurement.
{"formula": "Cs2MnSe2", "space_group": "Ibam", "property": "electric field gradients and quadrupole couplings", "method": {"name": "r²SCAN+rVV10", "program": "dft", "known_error": "In our tests on 74 crystals, none a known magnet or with a U, 83 quadrupole couplings lay typically 10% from the measured ones, but small ones can be far off, and in four salts with nearly degenerate d orbitals Fe's Mössbauer splittings were mostly 1.6 to 3 times too large."}, "notes": ["The gradients are for atoms at rest. Vzz is the tensor's principal value of largest size. A coupling is the size of eQVzz/h, for the isotope's tabulated quadrupole moment Q (Stone, IAEA, INDC(NDS)-0833, 2021).", "The gradients are those of the magnetic state, whose order, uneven filling of the orbitals or slight distortion can give a site a gradient or an asymmetry that the structure's symmetry forbids. Where it makes a site's atoms differ, the largest is given. An NQR line leaves out the hyperfine field of that order, which would split it.", "The remaining notes are on the crystal's structure and ground state.", "Without a U, the gap in r²SCAN+rVV10 of a compound with moments on an open d shell can be several times too narrow.", "r²SCAN+rVV10 can choose the wrong magnetic order, or give one to a crystal that really has none."], "structure": {"cell": {"a": 7.535, "b": 14.323, "c": 6.596}, "sites": [["Cs", "8j", 0.1612, 0.3512, 0], ["Mn", "4a", 0, 0, 0.25], ["Se", "8j", 0.1796, 0.0972, 0]], "relaxed_in": "r²SCAN+rVV10", "starting_structure": "a measured one from the Crystallography Open Database"}, "values": {"sites": {"Cs": {"Vzz_1e21_V_per_m2": -4.29, "asymmetry": 0.2, "isotope": "133Cs", "quadrupole_coupling_size_MHz": 0.356, "highest_NQR_line_MHz": 0.076}, "Mn": {"Vzz_1e21_V_per_m2": -1.73, "asymmetry": 0.27, "Vzz_axis": "along c", "isotope": "55Mn", "quadrupole_coupling_size_MHz": 13.8, "highest_NQR_line_MHz": 4.08}, "Se": {"Vzz_1e21_V_per_m2": -5.58, "asymmetry": 0.15}}}, "ground_state": {"method": "r²SCAN+rVV10", "program": "dft", "energy_above_hull_meV_per_atom": 0, "magnetic_order": "antiferromagnetic"}, "notes_on_the_results": {"notes": ["By Löwdin's projections, Mn's d orbitals hold 5.40 electrons, and dxy + dx²−y² − (dxz + dyz)/2 − dz² is −0.02, with z along the axis of Vzz. These counts move charge from anions to cations, so they compare only between sites with like neighbours, and to about 0.03 electron. A positive imbalance makes Vzz more positive, but uneven p orbitals, which aren't counted, often outweigh it."]}, "run_times": {"this_property": ["r²SCAN+rVV10 single point with electric field gradients (10 atoms, 120 k-points, spin-polarised): 36 s on 16 vCPUs (Intel Xeon).", "r²SCAN+rVV10 single point (10 atoms, 120 k-points, spin-polarised): 38 s on 16 vCPUs (AMD EPYC).", "Together these used 20 vCPU-minutes."]}}